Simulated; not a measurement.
{"formula": "Ba8IrAu2Zn", "space_group": "P2/m", "property": "magnetic moments under pressure", "method": {"name": "r²SCAN, from cells of slightly less and more volume with the shape and atoms relaxed, at 0 K", "program": "dft", "known_error": "In our tests of r²SCAN on three strongly magnetic metals, the net moment's fall with pressure was within 12% of the measured one in two of them, but three times too small in YFe₂, and in 29 crystals whose d ln m/d ln V was 1 or more, another meta-GGA found no magnetic order in half, and typically differed by a factor of two in the rest."}, "notes": ["The values leave out spin–orbit coupling."], "caution": "The crystal's structure or ground state is in some doubt; see the notes after the results.", "values": {"log_moment_slope_with_log_volume": null, "hydrostatic_bulk_modulus_GPa": null}, "structure": {"cell": {"a": 7.663, "b": 9.728, "c": 7.735, "beta": 90.55}, "sites": [["Ba", "2m", 0.2772, 0, 0.7096], ["Ba", "2n", 0.2968, 0.5, 0.6873], ["Ba", "4o", 0.2008, 0.2265, 0.1872], ["Ir", "1a", 0, 0, 0], ["Au", "2l", 0.5, 0.2452, 0.5], ["Zn", "1b", 0, 0.5, 0]], "relaxed_in": "r²SCAN", "starting_structure": "a calculated one from the Alexandria database"}, "ground_state": {"method": "r²SCAN", "program": "dft", "energy_above_hull_meV_per_atom": 34, "magnetic_order": "antiferromagnetic"}, "notes_on_the_results": {"notes": ["The atoms move on by up to 0.08 Å once they are relaxed more tightly, even with no strain, so the numbers that follow may be far off, and don't count as results. With 2% less and more volume (steps of 0.02 in ln V), and the shape and atoms relaxed, in the same magnetic order, the pressure changes by +0.38 and −0.35 GPa, which is a bulk modulus of 18.4 GPa. Each 1% of volume changes a by 0.38%, b by 0.27% and c by 0.34%, and the angles too. The integral of the spin density's size, which is 0.12 μB per atom, changes by −2.40% when squeezed and by +2.34% when stretched, so d ln m/d ln V is 1.18.", "The remaining notes are on the crystal's structure and ground state.", "DFT often gives a metal weak moments that the real one lacks, so this one's may not be real."]}, "run_times": {"this_property": ["r²SCAN relaxation in a fixed cell, 9 runs (24 atoms, 80 k-points, spin-polarised): from 6.2 min (2 steps) to 28 min (4 steps) on 16 vCPUs (Intel Xeon), summing to 2.1 h."]}}